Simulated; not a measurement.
{"formula": "Bi4Ta2O11", "space_group": "P-1", "property": "thermal expansion", "method": {"name": "the quasi-harmonic approximation to first order (Grüneisen's relation), by finite displacements in r²SCAN", "program": "The DFT code for the forces and stresses, with our own scripts for the phonons and their sums", "known_error": "In our test of r²SCAN on 31 insulators without moments, mostly simple and all bonded in three dimensions, which left out unsettled results, the mean coefficient near 300 K was typically 9% from the measured one, and nine in ten were within 20%."}, "notes": ["Wavevectors q are in the reciprocal axes of the conventional cell.", "The vibrations are calculated without spin–orbit coupling, which can shift them with such heavy atoms.", "The remaining notes are on the crystal's structure and ground state.", "With spin–orbit coupling a gap in r²SCAN is usually too narrow, so it needn't be nearer the real one than the gap without."], "caution": "The crystal's structure or ground state is in some doubt; see the notes after the results.", "values": {"mean_linear_expansion_at_300_K_1e-6_per_K": null}, "structure": {"cell": {"a": 6.613, "b": 7.668, "c": 9.942, "alpha": 79.01, "beta": 89.57, "gamma": 89.87}, "sites": [["Bi", "2i", 0.0679, 0.0488, 0.3169], ["Bi", "2i", 0.1096, 0.5459, 0.3317], ["Bi", "2i", 0.2491, 0.8732, 0.023], ["Bi", "2i", 0.2644, 0.3749, 0.0196], ["Ta", "2i", 0.4105, 0.2024, 0.6906], ["Ta", "2i", 0.4155, 0.703, 0.6865], ["O", "2i", 0.0408, 0.0875, 0.1049], ["O", "2i", 0.0947, 0.6131, 0.118], ["O", "2i", 0.1316, 0.2576, 0.651], ["O", "2i", 0.1315, 0.6565, 0.673], ["O", "2i", 0.2832, 0.2691, 0.2623], ["O", "2i", 0.2862, 0.8542, 0.2629], ["O", "2i", 0.3428, 0.9464, 0.713], ["O", "2i", 0.3884, 0.1754, 0.8947], ["O", "2i", 0.4123, 0.6335, 0.9014], ["O", "2i", 0.4821, 0.4537, 0.685], ["O", "2i", 0.4941, 0.7823, 0.4998]], "relaxed_in": "r²SCAN", "starting_structure": "a calculated one from the Materials Project"}, "ground_state": {"method": "r²SCAN", "program": "dft", "energy_above_hull_meV_per_atom": 0, "magnetic_order": "none"}, "notes_on_the_results": {"notes": ["The expansion isn't settled, since its modes vary too much over the zone: a set of wavevectors and a finer one give mean linear coefficients of 6.2 and 5.3 × 10⁻⁶/K, and differ by up to 4.3 in one direction. Also, its modes vary so much over the zone that these wavevectors don't stand for them, to judge by the learned potentials PET-OMAD and PET-MAD, on structures that the potentials relaxed and DFT didn't. The numbers that follow may be far off, and aren't counted as results. The phonons are frozen waves at 4 special wavevectors, in supercells of up to 68 atoms, with the crystal pulled and pushed by up to 0.8%. As a check, a set that samples the zone more coarsely (one special wavevector, in a supercell of 68 atoms) gives a mean coefficient of 6.2 × 10⁻⁶/K and a mean Grüneisen parameter of 0.62, both at 300 K. In one direction the two sets' coefficients differ by up to 4.3 × 10⁻⁶/K. Both sets were chosen from the lattice alone, since none of the learned potentials could guide the choice.", "At 300 K the mean linear coefficient is 5.3 × 10⁻⁶/K: 8.5 along a, 9.9 along b and −2.1 along c. The mean coefficient is 4.6 at 200 K, 5.7 at 400 K, 5.9 at 500 K, 6.1 at 700 K, 6.3 at 1000 K and 6.3 at 1300 K, and averages 6.0 from 300 to 1000 K. The modes and the stiffness are kept as at 0 K, so above 300 K a real crystal's coefficient usually rises further than these do. At 100 K these wavevectors give 3.3, which may be far off, since they stand poorly for the lowest modes.", "At 300 K the coefficient is the mean Grüneisen parameter, 0.53, times the heat capacity, 2.33 J/(K cm³), over three times the bulk modulus, 77.8 GPa by Reuss's bound, all at the volume that zero-point motion gives at 0 K. The first two multiply to the thermal pressure coefficient, by which the pressure rises at fixed volume: 1.24 MPa/K. The full quasi-harmonic approximation, which lets the crystal soften as it swells and here, as a simplification, takes each frequency as a straight line in the strain, gives 5.5 × 10⁻⁶/K, and in insulators tends to overshoot.", "The lowest third of the modes, at 91 cm⁻¹ on average and with 63% of their kinetic energy on Bi, have a Grüneisen parameter of 0.78, and add 3.1 × 10⁻⁶/K to the mean coefficient. For the middle third (251 cm⁻¹, 77% on O) those are 0.27 and 1.0, and for the highest (537 cm⁻¹, 97% on O) 0.52 and 1.3. In the coarser set of wavevectors the parameters differ from these by up to 0.18, and the frequencies by up to 4%. Modes with a negative Grüneisen parameter cancel 13% of what the rest adds. In the coarser set that share is 12%.", "In so low a symmetry the expansion's principal directions needn't be the cell's axes. The three principal coefficients are −2.4, 6.9 and 11.5 × 10⁻⁶/K at 300 K. The lowest lies at 90° to a, 89° to b and 10° to c, and the highest at 54° to a, 36° to b and 83° to c. At that rate α changes by −0.10°, β changes by +0.03° and γ changes by +0.25° for each 1000 K.", "Zero-point motion changes the static crystal's volume by +0.36%, and warming to 300 K by a further +0.33%, which makes 14.66 Å³ per atom. That takes the bulk modulus from the static crystal's 79.2 GPa to 76.7. The heat capacity at 300 K is 20.5 J/(K·mol of atoms) at constant volume, and 20.5 at constant pressure.", "The calculated modes' frequencies follow, in cm⁻¹ at the volume of 0 K, with each one's Grüneisen parameter under an even pressure in brackets. At q = (0, 0, 1/2), which stands for 25.0% of the zone: 20 (4.29), 21 (−0.41), 40 (2.99), 42 (1.86), 47 (1.13), 50 (0.13), 52 (−0.30), 58 (0.65), 60 (1.94), 60 (3.11), 63 (2.08), 63 (2.94), 64 (1.86), 70 (1.06), 72 (0.79), 77 (1.29), 78 (0.29), 83 (0.35), 87 (1.87), 100 (1.48), 104 (−1.80), 107 (1.23), 110 (−0.77), 112 (0.13), 114 (1.67), 115 (0.21), 122 (−0.13), 127 (0.97), 134 (1.33), 137 (0.42), 139 (−0.35), 139 (0.04), 149 (0.79), 150 (−0.49), 153 (0.33), 157 (0.34), 160 (0.60), 169 (−0.38), 180 (−0.06), 184 (−0.49), 191 (0.89), 196 (−0.32), 198 (−0.10), 206 (−0.36), 214 (0.07), 219 (0.41), 226 (0.22), 229 (0.00), 233 (0.81), 237 (0.70), 246 (0.71), 253 (1.44), 259 (0.33), 265 (1.00), 271 (1.02), 274 (−0.26), 277 (0.53), 290 (0.28), 296 (0.50), 298 (0.40), 305 (−0.01), 308 (−0.07), 308 (0.40), 325 (−0.21), 330 (−0.10), 338 (−0.03), 348 (0.50), 355 (0.92), 356 (0.61), 367 (0.76), 374 (0.23), 381 (0.04), 384 (−0.92), 2 × 398 (0.29), 408 (0.20), 429 (1.39), 430 (1.36), 438 (1.06), 452 (0.62), 453 (0.66), 469 (0.93), 485 (0.04), 493 (0.55), 503 (0.68), 509 (0.60), 519 (0.46), 538 (0.02), 549 (1.22), 553 (1.21), 589 (0.31), 590 (0.87), 599 (0.93), 601 (0.41), 626 (0.76), 638 (0.73), 643 (0.34), 670 (0.34), 727 (0.45), 863 (0.43), 869 (0.33), 899 (0.40). At q = (0, 1/2, 1/2), which stands for 25.0% of the zone: 40 (1.97), 43 (2.37), 45 (2.10), 48 (1.42), 53 (0.74), 54 (0.36), 56 (0.11), 56 (4.17), 58 (2.10), 63 (1.32), 67 (2.05), 69 (1.05), 77 (0.46), 82 (1.00), 83 (0.77), 86 (0.80), 92 (0.48), 95 (−0.19), 100 (0.46), 105 (0.27), 108 (−1.26), 110 (0.47), 119 (0.25), 119 (−1.89), 120 (0.53), 127 (0.47), 132 (0.32), 133 (−0.21), 135 (0.67), 140 (0.20), 148 (0.90), 149 (0.27), 157 (0.95), 157 (−0.48), 159 (0.12), 166 (−1.04), 169 (0.23), 175 (0.29), 180 (−0.37), 192 (−0.53), 202 (0.08), 204 (−0.20), 217 (−0.26), 221 (0.39), 224 (0.43), 225 (0.39), 231 (0.70), 235 (−0.07), 239 (0.33), 247 (0.62), 251 (1.04), 253 (0.29), 254 (0.62), 268 (0.66), 270 (0.28), 275 (0.61), 279 (0.57), 284 (0.22), 299 (0.35), 299 (1.31), 302 (0.45), 309 (0.69), 315 (0.48), 322 (0.51), 328 (0.79), 328 (0.09), 347 (0.08), 350 (−0.01), 365 (−0.36), 366 (−0.35), 372 (0.57), 376 (0.28), 383 (0.28), 387 (0.72), 388 (−0.13), 398 (0.51), 427 (1.11), 431 (1.44), 439 (0.53), 444 (0.55), 465 (0.89), 486 (0.44), 487 (0.63), 493 (0.09), 512 (0.50), 519 (0.01), 526 (0.55), 533 (0.68), 559 (0.55), 570 (0.58), 587 (0.71), 598 (0.33), 602 (1.01), 605 (0.96), 632 (0.50), 634 (0.60), 643 (0.56), 657 (0.57), 801 (0.46), 822 (0.45), 869 (0.42), 883 (0.41). At q = (1/2, 0, 1/2), which stands for 25.0% of the zone: 41 (0.19), 45 (0.27), 45 (3.61), 49 (2.14), 52 (2.66), 52 (0.63), 54 (2.85), 57 (3.04), 57 (3.25), 57 (2.39), 58 (2.95), 64 (1.11), 65 (1.04), 66 (1.40), 68 (0.42), 73 (−0.25), 76 (0.31), 77 (0.06), 80 (0.32), 95 (0.17), 97 (−0.93), 102 (0.67), 107 (−0.61), 108 (−0.12), 122 (0.69), 123 (0.52), 129 (0.08), 133 (0.57), 133 (−0.42), 135 (−0.48), 149 (0.75), 153 (−0.38), 155 (1.06), 158 (−0.24), 166 (0.85), 168 (−0.68), 177 (−0.50), 179 (−0.41), 180 (−0.05), 190 (−0.32), 195 (0.47), 198 (0.36), 202 (1.18), 207 (0.82), 217 (0.11), 219 (−0.40), 225 (0.13), 233 (0.25), 234 (−0.33), 236 (0.07), 237 (0.31), 241 (0.03), 254 (0.66), 256 (0.36), 263 (0.32), 274 (0.30), 280 (0.67), 287 (0.58), 293 (0.26), 295 (1.05), 311 (0.29), 312 (0.10), 315 (0.72), 323 (0.53), 334 (0.51), 345 (0.05), 348 (0.70), 348 (0.03), 360 (0.45), 365 (0.74), 369 (0.19), 372 (−0.05), 379 (0.06), 389 (−0.07), 413 (0.33), 417 (0.17), 431 (1.19), 438 (1.52), 449 (0.37), 450 (0.94), 468 (0.50), 471 (0.82), 492 (−0.12), 496 (0.60), 500 (0.81), 505 (0.66), 543 (0.65), 550 (1.04), 556 (0.55), 559 (0.69), 562 (0.00), 573 (0.34), 588 (0.99), 593 (0.92), 619 (0.44), 627 (0.16), 632 (1.01), 698 (0.53), 753 (0.47), 848 (0.42), 860 (0.42), 898 (0.40). At q = (1/2, 1/2, 1/2), which stands for 25.0% of the zone: 37 (−2.31), 46 (2.48), 49 (1.27), 52 (0.94), 55 (0.28), 59 (1.29), 63 (1.46), 64 (1.08), 67 (0.87), 67 (0.68), 67 (1.14), 71 (1.01), 74 (1.15), 74 (0.07), 75 (−0.14), 78 (1.45), 80 (1.22), 88 (0.39), 97 (0.04), 98 (−0.58), 108 (0.21), 112 (−1.18), 116 (−0.25), 118 (0.68), 118 (0.42), 120 (0.34), 124 (0.81), 129 (0.47), 130 (0.33), 140 (0.25), 142 (1.36), 148 (−0.26), 152 (0.45), 160 (−0.17), 160 (0.67), 174 (−0.14), 180 (−0.04), 180 (−0.68), 185 (−0.03), 191 (0.41), 191 (−0.54), 199 (0.38), 204 (0.29), 205 (0.35), 216 (0.53), 218 (0.50), 221 (0.51), 222 (0.07), 232 (0.62), 239 (−0.33), 242 (0.45), 243 (−0.08), 257 (0.27), 264 (0.64), 269 (0.93), 274 (0.22), 275 (0.16), 290 (0.55), 294 (0.17), 297 (0.21), 300 (0.35), 306 (0.15), 313 (0.31), 317 (1.02), 321 (0.02), 335 (0.53), 344 (0.95), 353 (−0.05), 357 (−0.03), 371 (0.37), 376 (−0.09), 380 (−0.07), 387 (0.42), 388 (0.34), 409 (0.68), 414 (0.34), 425 (1.03), 435 (0.84), 437 (1.39), 459 (0.79), 469 (0.64), 479 (0.79), 501 (0.38), 506 (0.39), 515 (0.14), 517 (0.30), 534 (0.36), 537 (0.38), 555 (0.37), 562 (0.33), 590 (0.89), 597 (0.82), 609 (0.96), 609 (1.02), 613 (0.31), 619 (0.65), 629 (0.53), 669 (0.62), 812 (0.42), 813 (0.48), 871 (0.42), 876 (0.42).", "In DFT the crystal has no imaginary mode at the wavevectors that were calculated for these numbers, at the volume that it has at rest. It is stable throughout the zone in the learned potentials PET-OMAD, PET-MAD and PET-OMat, on structures that the potentials relaxed and DFT didn't. Left out are defects, melting and other changes of phase, and any anharmonicity beyond the modes' shift with strain.", "A separate calculation of its harmonic spectrum, by frozen waves, found no imaginary mode at its own wavevectors.", "The remaining notes are on the crystal's structure and ground state.", "The ground state's band edges weren't searched for again with spin–orbit coupling, so its gap with that may be too wide.", "Without spin–orbit coupling, a wide gap in r²SCAN of an oxide of Bi is typically within about 10% of the measured edge of absorption."]}, "run_times": {"this_property": ["The learned potential PET-OMAD, relaxation, and quasi-harmonic phonons in supercells (34-atom unit cell): 7.0 min on 16 vCPUs (Intel Xeon).", "The learned potential PET-MAD, relaxation, and quasi-harmonic phonons in supercells (34-atom unit cell): 10 min on 16 vCPUs (Intel Xeon).", "The learned potential PET-OMat, relaxation, and quasi-harmonic phonons in supercells (34-atom unit cell): 7.2 min on 16 vCPUs (Intel Xeon).", "r²SCAN single point, 2608 runs: from 15 s (34 atoms, 48 k-points) to 3.3 min (68 atoms, 18 k-points) on 16 vCPUs, summing to 62 h.", "Together these used 1005 vCPU-hours."]}}